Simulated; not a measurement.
{"formula": "Bi2MgO6", "space_group": "P4_2/mnm", "property": "phonon-limited carrier mobility", "of": {"carriers": "electrons"}, "method": {"name": "An attempt at the Boltzmann equation with all phonons and electron–phonon matrix elements in PBEsol at the structure given", "program": "ABINIT 10.8.3"}, "notes": ["The remaining notes are on the crystal's structure and ground state.", "The ground state's two gaps alone don't show whether spin–orbit coupling has inverted the bands."], "caution": "Some of these results are doubtful; see the notes after them.", "structure": {"cell": {"a": 4.843, "c": 9.762}, "sites": [["Bi", "4e", 0, 0, 0.333], ["Mg", "2a", 0, 0, 0], ["O", "4f", 0.3035, 0.3035, 0], ["O", "8j", 0.3075, 0.3075, 0.3344]], "relaxed_in": "r²SCAN", "starting_structure": "a calculated one from the Materials Project"}, "values": {"drift_mobility_300K_cm2_per_V_s": null}, "ground_state": {"method": "r²SCAN", "program": "our DFT code", "energy_above_hull_meV_per_atom": 14, "magnetic_order": "none"}, "notes_on_the_results": {"notes": ["No value is given, since we calculate the scattering in PBEsol, in which this crystal's valence and conduction bands overlap or lie under 0.1 eV apart, or else meet once spin–orbit coupling is added.", "The remaining notes are on the crystal's structure and ground state.", "In r²SCAN, a gap as narrow as this crystal's is often half the real one, or less."], "on_the_method": {"known_error": "It leaves out defects, dopants, polarons and two-phonon scattering, and our tests, in which ten mobilities came out 0.7 to 3.2 times those measured, had no run that failed a check, as this one did."}}, "run_times": {"this_property": ["ABINIT, PBEsol search for band valleys with its ground state (18 atoms): 25 min on 32 vCPUs (AMD EPYC)."]}}